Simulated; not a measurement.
{"formula": "RhTe6I3", "space_group": "R-3c", "property": "point defect", "of": {"defect": "F on I's site"}, "method": {"name": "r²SCAN+rVV10 supercell at one k-point, searched from several starting structures in PBEsol, corrected for its size, and set against HSE06's band edges", "program": "VASP 6.6.1, with our DFT code for the band edges and the permittivity, and pydefect 0.10.1 for the correction"}, "notes": ["Charges from +2 to −2 were calculated, in a supercell of 60 atoms whose images lie 10.0 Å apart. There, at one mean-value k-point, away from Γ, VASP relaxed 19 defect structures with PBEsol, and then, with r²SCAN+rVV10, the best at each charge that the defect held. A relaxation stops, often at its first step in the second functional, once it is predicted to gain under 4 meV more in the first or 8 meV in the second, and that gain is counted. One that runs out of steps may have up to 50 meV left. The size correction (after Kumagai and Oba) uses a static permittivity of 14 to 43 by axis.", "The remaining notes are on the crystal's structure and ground state.", "Without spin–orbit coupling, a narrow gap in r²SCAN+rVV10 of a compound of Sb, Te, Hg or Tl can be too wide as well as too narrow.", "With spin–orbit coupling a gap in r²SCAN+rVV10 is usually too narrow, so it needn't be nearer the real one than the gap without."], "caution": "Some of these results are doubtful; see the notes after them.", "values": {"host_band_gap_eV": 1.43, "stable_charges": [0, -2], "transition_levels": [{"charges": "0/-2", "above_valence_band_eV": 1.41, "below_conduction_band_eV": 0.02}], "formation_energy_with_fermi_level_at_valence_band_top_eV": {"+2": 0.98, "0": 0.64, "-1": 2.44, "-2": 3.46}, "formation_energy_with_fermi_level_in_mid_gap_eV": 0.64, "growth_for_these_energies": {"chemical_potentials_from_elements_at_0_K_eV": {"F": -2.84, "I": -0.31}, "in_equilibrium_with": ["elemental Te", "solid Rh₃Te₈ from the Materials Project", "solid TeF₄ from the Materials Project"]}, "capture_of_a_carrier": {"charge_before": -2, "captures": "hole", "zero_phonon_line_eV": 1.02, "relaxation_energy_eV": 0.36, "mean_phonon_energy_meV": 10, "huang_rhys_factor": 37.2, "classical_barrier_to_nonradiative_capture_eV": 0.3, "emission_peak_if_radiative_eV": 0.66, "emission_width_at_300_K_eV": 0.32}}, "structure": {"cell": {"a": 15.436, "c": 9.989}, "sites": [["Rh", "6a", 0, 0, 0.25], ["Te", "36f", 0.0679, 0.1635, 0.095], ["I", "18e", 0.7319, 0, 0.25]], "relaxed_in": "r²SCAN+rVV10", "starting_structure": "a calculated one from the Materials Project"}, "ground_state": {"method": "r²SCAN+rVV10", "program": "our DFT code", "energy_above_hull_meV_per_atom": 0, "magnetic_order": "none"}, "notes_on_the_results": {"notes": ["Aligned by the mean electrostatic potential, HSE06's valence-band top lies 0.20 eV below r²SCAN+rVV10's, and its conduction-band bottom 0.12 eV above r²SCAN+rVV10's, whose gap is 1.10 eV with the supercell's settings. These values leave out spin–orbit coupling, which narrows the ground state's gap by 0.11 eV. Unless it is said below, a deep level stays put while those edges move, so its depth changes by that edge's shift.", "The level (0/−2) takes more than one electron at once (negative U), and there the charge −1 lies 0.39 eV higher. No positive state was found to be stable in the gap (though the crossing (+2/0) lies only 0.17 eV inside the valence band).", "At a charge of 0, it has 2 Te at 2.34 Å, where I had 2 Te at 3.09 Å and 2 I at 3.76 Å (of which 2 I are now 4.04 to 4.09 Å away), and lies 0.9 Å off the site. At a charge of −2, it has 1 Te at 2.16 Å and 1 I at 3.55 Å, where I had 2 Te at 3.09 Å and 2 I at 3.76 Å (of which 2 Te are now 4.05 to 4.34 Å away and 1 I is now 4.30 Å away), and lies 2.4 Å off the site.", "At a charge of +2 it or the atoms near it can rearrange, but the best such structure that was found misses being stable by 0.35 eV where it comes nearest: it has 1 I at 2.13 Å and 1 Te at 2.51 Å, where I had 2 Te at 3.09 Å and 2 I at 3.76 Å (of which 2 Te are now 3.52 to 5.77 Å away and 1 I is now 4.99 Å away), and lies 2.8 Å off the site, and one I atom has moved 1.1 Å away from the defect's site.", "By these energies the crystal can't form from I₂ at 1000 K and 1 bar (−1.06 eV for I), so the growth that needs the least of that gas is taken, whether or not it is the best.", "At a charge of −2 the defect can capture a hole from the valence-band top, which frees 1.02 eV. The atoms then move, by 6.7 amu^½ Å in mass-weighted distance, and give 0.36 eV to phonons, so the emission peaks at 0.66 eV. By the forces that set off that motion, the phonons' mean energy is 10 meV, and so the Huang–Rhys factor is 37. That makes the band 0.14 eV wide at half its height in the cold, and 0.32 eV at 300 K. The two states' parabolas cross 0.30 eV up, which is the classical barrier to capture without light. Any error in HSE06's gap passes into these energies. This capture is at the level (−1/−2), 1.02 eV above the valence-band top and 0.41 eV below the conduction-band bottom. That isn't among the levels above, since the state at a charge of −1 misses being stable by 0.39 eV where it comes nearest. In that state, with one unpaired electron and 67% of the atoms' spin on two Te, it has 1 Te at 2.16 Å and 1 I at 3.54 Å, where I had 2 Te at 3.09 Å and 2 I at 3.76 Å (of which 2 Te are now 4.27 to 4.47 Å away and 1 I is now 4.21 Å away), and lies 2.3 Å off the site. Stiff modes rule the phonons' mean energy, so the Huang–Rhys factor is a lower bound. In our tests in GaN, this method's emission peaks were 0.15 to 0.9 eV too low.", "That near the conduction-band bottom, and at so high a charge, (0/−2) may not lie in the gap at all, given the error of the correction for the cell's size.", "With the Fermi level at the valence-band top, the formation energy is 1.82 eV at a charge of +1. By these runs that charge is never stable, and in a larger cell the defect may not keep it.", "The level (0/−2) lies inside r²SCAN's own conduction band, and would leave the gap if it moved with that edge to HSE06's. At a charge of −2 it has moved so far that it is really an interstitial beside a vacancy. An electron that might trap itself beside it wasn't sought. Only the nearest neighbours are listed, so longer bonds may be left out.", "The remaining notes are on the crystal's structure and ground state.", "The ground state's band edges weren't searched for again with spin–orbit coupling, so its gap with that may be too wide."], "on_the_method": {"known_error": "This sort of defect wasn't checked systematically, but donors' levels deeper than 0.1 eV were 0.4 eV from measured ones on average, and anion vacancies' 0.6 eV; formation energies were 0.5 eV off for Schottky and Frenkel pairs, nearly all in halides, and a like calculation of neutral oxygen vacancies was 0.8 eV off."}}, "run_times": {"this_property": ["Our DFT code, r²SCAN single point, 2 runs (20 atoms): 26 s (3×3×3 k-mesh) and 47 s (4×4×4 k-mesh) on 4 vCPUs (AMD EPYC).", "Our DFT code, r²SCAN single point with band energies, 2 runs (20 atoms, 3×3×3 k-mesh): 15 s (bands at 25 k-points) and 18 s (bands at 37 k-points) on 16 vCPUs (AMD EPYC).", "Our DFT code, r²SCAN single point with band energies (20 atoms, 3×3×3 k-mesh, bands at 4 k-points): 22 s on 4 vCPUs (Intel Xeon).", "Our DFT code, HSE06 single point with band energies (20 atoms, 3×3×3 k-mesh, bands at 5 k-points): 4.5 min on 32 vCPUs (Intel Xeon).", "Our DFT code, r²SCAN DFPT Γ-point phonons, permittivity and Born charges with their ground state (20 atoms, 32 k-points, 250-point k-mesh for the density and further k-points of its own for the field's response): 5.4 min on 16 vCPUs (AMD EPYC).", "pydefect, finite-size charge corrections, 21 runs: 2 to 4 s each on 4 vCPUs, summing to 50 s.", "Its runs, timed or not, include those on the perfect crystal, and any on an element, but not those behind its hull of competing phases."]}}